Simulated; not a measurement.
{"formula": "LaMn4S8", "space_group": "R-3m", "property": "orbital make-up of the electronic states", "method": {"name": "r²SCAN, with Löwdin's projections of the states", "program": "our DFT code", "known_error": "In our tests on 61 crystals, our DFT code and VASP agreed within 0.05 eV on a centre and 1 point on a share nine times in ten, but another choice of orbitals often changes a share by 10 to 60% of itself, and typically moves a centre by 0.1 eV, or by 0.3 for an early metal's d and 0.7 for a metal's p."}, "notes": ["Our DFT code projects the states on free atoms' orbitals, made orthogonal by Löwdin's method, and our own script averages over energy, so counts and shares are approximate.", "A shell's centre is the mean energy of the middle 80% of its filled states, over all its element's atoms, and its marks are the means around their 10% and 90% points. Its count includes its share of the bonds, so a formally empty shell has one too.", "Energies are from the Fermi level, and states are counted down to −12 eV, or −17 for La 5d and S 3p. A shell may have gaps between its marks, so its centre is a mean and needn't be a level. Weight in a distant band can pull a mark far out, and the centre too.", "Densities of states are of both spins, and are converged to about 5%, except beside narrow peaks and in dips. Those at the Fermi level are averaged over about 0.1 eV, so beside a steep edge they take in its tail.", "The rest of the states lies in shells that aren't named, such as most elements' outer s, or in no orbital, as between the atoms. Most metals' empty p shells aren't projected on, so their neighbours' counts and shares take in part of that weight.", "The d shell of La is wide enough to take in part of the neighbours' states, so its weight in the filled states and at the Fermi level can be too high.", "The f shell of La is empty in the free atom, so its count is mixed in from other states, and its weight in the filled states and at the Fermi level depends much on the projection.", "The remaining notes are on the crystal's structure and ground state.", "Without a U, r²SCAN can turn an insulating sulfide or selenide with moments into a metal, as r²SCAN did GaV₄S₈ in our tests, though most such metals had no gap in HSE06 either.", "r²SCAN can give a metal moments that are too large, or that the real one lacks, and can choose the wrong order."], "caution": "The crystal's structure or ground state is in some doubt; see the notes after the results.", "structure": {"cell": {"a": 7.027, "c": 20.413}, "sites": [["La", "3a", 0, 0, 0], ["Mn", "3b", 0, 0, 0.5], ["Mn", "9d", 0.5, 0, 0.5], ["S", "6c", 0, 0, 0.2303], ["S", "18h", 0.1623, 0.8377, 0.1016]], "relaxed_in": "r²SCAN", "starting_structure": "a calculated one from the Alexandria database"}, "values": {"filled_shells": {"La 5d": {"electrons_per_atom": 1.6, "centre_eV": null, "lower_mark_eV": null, "upper_mark_eV": -1.4}, "La 4f": {"electrons_per_atom": 0.2, "centre_eV": -2.25, "lower_mark_eV": -4.5, "upper_mark_eV": -0.3}, "Mn 3d": {"electrons_per_atom": 5.2, "centre_eV": -3.72, "lower_mark_eV": -5.2, "upper_mark_eV": -1.7}, "S 3p": {"electrons_per_atom": 4.7, "centre_eV": -3.5, "lower_mark_eV": -5.4, "upper_mark_eV": -1.5}}, "states_at_the_fermi_level_per_eV_per_atom": 0.51, "mean_states_per_eV_per_atom_in_ranges_from_the_fermi_level": {"−1.5 to 0 eV": 0.27, "−0.3 to 0 eV": 0.4, "0 to 0.3 eV": 0.42, "0 to 1.5 eV": 0.6}, "shares_at_the_fermi_level_percent": {"S 3p": 57, "Mn 3d": 35, "La 5d": 3, "La 4f": 1, "the rest": 5}, "states_at_the_fermi_level_per_eV_per_atom_of_its_element": {"La 5d": 0.18, "La 4f": 0.078, "Mn 3d": 0.57, "S 3p": 0.46}}, "ground_state": {"method": "r²SCAN", "program": "our DFT code", "energy_above_hull_meV_per_atom": 85, "magnetic_order": "ferrimagnetic", "kind_of_order_is_decided_in_this_method": false}, "notes_on_the_results": {"notes": ["Part of La 5d lies far down, among the s bands, which pull its lower mark down to −13.4 eV, and can pull its centre too, which comes out at −5.10 eV, so neither is given as a value.", "Within 1.5 eV of the Fermi level the density of states, per eV and atom and averaged over about 0.1 eV, is highest (1.20) at +1.45 eV. Within 1.5 eV of the Fermi level it is lowest (0.10) at −0.85 eV.", "The remaining notes are on the crystal's structure and ground state.", "The magnetic order is undecided, since the lowest states are too close to rank with confidence.", "The Mn ions lie on a symmetry axis and, by a rough count from the net moment, may have their d level partly filled, and no run started from a Jahn–Teller distortion that alternates from ion to ion. So r²SCAN could have missed a gap that needs such a distortion, or an order of the orbitals or charges."]}, "run_times": {"this_property": ["Our DFT code, r²SCAN single point with density of states (13 atoms, 6×6×6 k-mesh, 11×11×11 k-mesh for the density of states, spin-polarised): 39 s on 16 vCPUs (AMD EPYC)."]}}